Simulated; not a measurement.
{"film": "Ir", "face": "Ir(111)", "precursor": "IrCl(CO)3", "co_reactants": ["B2H6"], "about": "A calculated cycle of thermal atomic layer deposition (ALD), in growth on one face of the film itself, so it says nothing of nucleation on another material. Its values are calculated, and use a measurement only where they say so. The precursor and the process may never have been tried, and volatility wasn't calculated. * marks an adsorbed species, (g) a gas and (s) a solid. Formulas show which atoms are joined, and no multiple bonds.", "caveat": "In rev-vdW-DF2's tests of this slab with Cl, CO and an adatom, a finer k-mesh than the energies' moved an energy of adsorption by up to 0.02 eV (1.0%), a wider cell (where the site was the same) by 0.05 eV (2.3%), and more held layers by 0.06 eV (2.9%), where the percentages are of those energies' mean size.", "series": ["Thermal ALD on Ir(111) with B2H6, in which the metal's precursor changes", "Thermal ALD on Ir(111) from IrCl(CO)3, in which the co-reactant changes", "Thermal ALD from IrCl(CO)3 and B2H6, in which the film or its face changes"], "conditions": "IrCl(CO)3 at 10 Pa for 2 s, then B2H6 at 100 Pa for 10 s, each followed by 5 s in vacuum. Single BH3 units are in equilibrium with larger molecules, which are taken to land as such units with no barrier.", "method": {"slab": "The slab was cut from the crystal at rev-vdW-DF2's lattice (a = 3.859 Å), and is 11.1 Å thick, with its lowest 67% of atoms held.", "dft": "Plane-wave PAW DFT in our DFT code. Each adsorbed fragment and each step was calculated alone on a slab about 11 to 14 Å wide. Learned potentials proposed poses and paths, and rev-vdW-DF2 gave the structures and the adsorbates' harmonic vibrations. r²SCAN+rVV10, optB88-vdW and RPBE are single points on those. optB88-vdW is close kin to rev-vdW-DF2, so their agreement shows little. RPBE has no dispersion, and can leave a molecule unbound on those structures, which acts as a false barrier to its landing, so its kinetics means little for bulky precursors.", "network": "The steps were listed by rule: the loss of each ligand, the scissions of small fragments, chosen transfers of H and of ligands, and the ways to volatile products. A step outside that list may be faster. A metal complex or silane that any of our cycles doses is taken only in the pose in which it lands, even where a step makes it on the face. Some have a form that is lower by 0.2 to about 2 eV, so such a step can be far too slow. No step here joins C* to C2*, which can matter. ", "rates": "Harmonic transition-state theory, on the adsorbates' own modes less a saddle's lowest, with those under 50 cm⁻¹ raised to that, and ideal gases with their full entropy. There's no tunnelling, and equivalent paths count once. Diffusion and a molecule's landing in its adsorbed state are assumed to have no barrier. An atom joins or leaves a solid, with no barrier, as a bare adatom. On a flat face a lone one usually lies well above the solid, so the last ligand may leave more easily at a real step or island. A metal atom can also do so with one of the face's O, as at a kink, and in a further run with one halogen. Either can give etching, which may or may not be real. Where DFT's layers of a compound film's own elements, or of Al or Zn, gather into islands, atoms also pass straight between those and the solids, which can speed etching as well as growth, though a step's values are a lone adatom's. Other atoms first have to leave theirs.", "simulation": "Our own mean-field rate equations, with 15 sites a nm² and nothing fitted to measurements, ran from the clean face for up to 100 cycles. Residues can go on building up for thousands, so even a growth that isn't marked as still changing may later fall, or stop. By-products never return, one with a metal, Si or B but no C or H leaves no faster than its vapour pressure in that functional allows (where it isn't also a reactant, and the calculated solids and 100 Pa of O2 can make it up; RPBE's is often many powers of ten above the others', and can give false etching), and the face keeps its structure. In a cycle, residues stay on top and block the face, and a solid that their chemical potentials favour is only noted. The precursor was also run by itself, on the steps that all its cycles on this face share, and once more with its metal's carbides, nitrides, oxides and phosphides free to grow and one atomic layer of the film within reach. Any carbon of its own can also become graphite, with no barrier, in a third such run, and in no other. In those three its own O, and its N except on a nitride, are crowded as its other fragments are. No other solid has a surface of its own, so the model can miss the growth of an oxide that ends a real window. The cycles ended sooner only where they repeated exactly, or were very slow to integrate. Any others are marked as still changing if their deposit varied by over 5% plus 0.005 atoms a nm² in the last 30, unless they swing. A swing's mean can depend on the time steps. Si or B that nothing takes up stays adsorbed, so its dose limits itself by assumption. Bare foreign adatoms that are under 1e-20 a site name no solid, unless the face also holds islands of them, or bare carbon chains. A gas whose solids weren't calculated is assumed to have another halide's vapour pressure: IrCl3 takes IrI3's. In rev-vdW-DF2 at 300 °C, 37 pairs of one metal's like chlorides, bromides and iodides, of which at least one was under 100 Pa, differed by a mean 0.8 powers of ten (6% of the free energy of vaporisation), and Mo's and Rh's fluorides by up to 4.", "crowding": "A fragment's binding weakens as in DFT's layers of it, or of one with the same two or more atoms other than H, and steeply beyond the densest, which a small cell can make too sharp for a large ligand. Any other, and NH3, is raised by the layer's spreading pressure times its van der Waals footprint, and if it's volatile by at most its binding. Any attraction in DFT's layers is left out, unless single atoms gather into islands. A gas with a calculated vapour pressure counts as volatile above 1e-4 Pa, a sharp switch that can itself start or stop the growth. Only this cycle's own layers lend their curves, so another cycle on this face may crowd the same fragment differently. A molecule that may lie on top of the layer takes almost no room, so one that evaporates slowly can pile up past a layer. A metal complex's saddle is raised as its reactants are, and any other by the mean of its two sides. There are no hydrogen bonds between unlike species, so NH3 and H2O are hindered too much. In 5678 of our rev-vdW-DF2 calculations of a fragment or a saddle in a layer of another, made after this rule was chosen, the mean rise was 0.52 eV, and 0.80 eV by this rule, whose mean error was 0.50 eV (77% of the rises' mean size). 40% of those layers were of O, CO, Cl or F, and 75% on pure metals. A full layer can jam, since a step's products need their whole size in it, which can give a false lack of growth. Growth can be very sensitive to those sizes: making one residue 7% smaller cut one cycle's a hundredfold, and giving fragments that differ only in H their own sizes, in place of one, moved some onsets by over 200 K, in several functionals alike. The model also assumes that H crowds only H, that bare metal atoms crowd only each other, that a co-reactant's own O, N, halogen, Si, B, Al or Zn species crowd only each other (but for O beside a halide or oxide precursor), and that all the rest crowd each other. In DFT's layers those groups do crowd each other. The assumption stands in for a real layer's defects and for reactions on top of it, so the groups' amounts can add up to more than a real face holds. One further run has a single group. B with one or two H or halogens and no layer of its own is assumed to be crowded as B is, since by its footprint a full layer of B could never leave."}, "checks_against_measurements": ["This model missed our pass mark against published processes (70% of each outcome right, and temperatures within 50 K, better than guessing their median and 75% in order). So did an earlier version, whose cases guided its changes. It ran at its own doses, on flat faces, and is fitted to no case, but wasn't built blind to any. Growth counted, self-limited or not, at any temperature that the paper tried, unless one foreign solid stayed favoured. The figures are rev-vdW-DF2's. Its new cases are too few for a pass. Of 6 processes that grew the metal, it grew it in 3, but all of those are just old cases with one more dose. In 6 that grew an oxide or a nitride, it grew no metal, but nothing else either. For 7 precursors, its temperatures of decomposition were a mean 219 K from the published ones (42% of the absolute temperature; +162 K with its sign), or 120 K (23%; +40 K) if their carbon can become graphite, against 85 K for guessing their median. Many of the published ones are only upper bounds, and one is disputed. On the old cases, which are no test of the changes, it grew the metal in 19 of the 24 that did (RPBE in 4, and rev-vdW-DF2 in 2 if every adsorbate crowds every other), and wrongly in 3 of the 11 that didn't. It was off by 78 K (16%; +58 K) in 18 lowest reported temperatures of growth, against 47 K for guessing, and by 267 K (50%; +255 K) in 8 of decomposition, or 126 K (24%; +37 K) with graphite, against 86 K. Temperatures outside 50 to 650 °C count as those ends, and without graphite 9 of the 15 precursors didn't decompose below 650 °C. Most of the processes that grew the metal burn the ligands of Ru, Rh or Ir, and none confirms the model's growth from a chloride, or of a silicide or an aluminide.", "Against the tabulated enthalpies of 26 whole reactions of 12 precursors (halides, carbonyls and RuO₄), for each molecule of precursor, the mean absolute error was 1.57 eV (47% of the mean size) in rev-vdW-DF2, 1.59 (47%) in r²SCAN+rVV10, 1.94 (57%) in optB88-vdW and 1.76 (52%) in RPBE. Every one was too far uphill in every method, so the methods' spread doesn't show this error. VASP repeated three of them in all but RPBE, and was a further 0.05 to 0.36 eV uphill (2% to 13% of the error). In rev-vdW-DF2, 93 differences between them of over 0.3 eV (5.1 on average) were 15% off, and 95% had the right sign. So rev-vdW-DF2 missed our pass mark (0.5 eV and 15%). For 3 that burn two precursors' ligands, the mean absolute error was 5.53 eV (8.9% of the mean size) in rev-vdW-DF2, 4.46 (7.1%) in r²SCAN+rVV10, 5.67 (9.1%) in optB88-vdW and 4.88 (7.8%) in RPBE. So rev-vdW-DF2 missed our pass mark (the same).", "Against 15 barriers of small molecules on Ru, Rh, Ir and NiAl, derived from measurements (three are those of functionals that match molecular beams, one of them RPBE), the mean absolute error was 0.41 eV (46% of the mean size) in rev-vdW-DF2, 0.50 (55%) in r²SCAN+rVV10, 0.35 (39%) in optB88-vdW and 0.16 (18%) in RPBE. On average rev-vdW-DF2 put the 7 from the gas 0.56 eV (77%) too low, the 5 splittings on the surface 0.29 eV (31%) too low and the 3 recombinations 0.28 eV (22%) too high. In rev-vdW-DF2, 29 differences between them of over 0.2 eV (0.87 on average) were 58% off, and 86% had the right sign. So rev-vdW-DF2 missed our pass mark (0.2 eV and 25%, with differences under 50% off and 85% right in sign). RPBE met it. Trends between faces are barely tested. No measured case had a halogen, a precursor or a large ligand, or was on Mo or a silicide.", "Against 9 binding energies of H, O and small molecules on Ru, Rh and Ir, derived from measurements, the mean absolute error was 0.33 eV (29% of the mean size) in rev-vdW-DF2, 0.49 (43%) in r²SCAN+rVV10, 0.33 (29%) in optB88-vdW and 0.29 (25%) in RPBE. In rev-vdW-DF2, all of them were too strong. RPBE's error is mostly that of NH₃ and two alkanes, which it binds too weakly or not at all. In rev-vdW-DF2, 7 differences between them of over 0.2 eV (0.61 on average) were 25% off, and 100% had the right sign. So rev-vdW-DF2 missed our pass mark (0.2 eV and 25%, with differences under 50% off and 85% right in sign). Trends between faces are barely tested. No measured case had a halogen, a precursor or a large ligand, or was on Mo or a compound."], "this_network": {"fragments": 56, "steps": {"with a saddle": 82, "with an estimated top": 6, "dropped, since a fragment of theirs falls apart by itself": 1}, "layers": 13}, "how_steps_are_given": "Each functional's list is the reaction energy and the barrier (electronic, in eV), and log10 of the rate constant per second at 200, 300 and 400 °C. All are for the bare face, and count from reactants that lie apart, so crowding changes them. A rate is the constant times each reactant's coverage, and a landing's is for one site at its dose's pressure. The bonds and the prefactor are rev-vdW-DF2's, and the prefactor goes with the electronic barrier at 300 °C. The lists of fastest steps rank only scissions, chosen transfers and desorption, and not additions or most other reverse steps, which may be faster.", "cycle": {"simulation": "rev-vdW-DF2's at 150 °C", "outcome": "self-limited growth", "its last cycle's balance for each Ir atom, to two figures, without traces but with side reactions, which an endless supply of gas can make huge": "IrCl(CO)3(g) + 0.12 B2H6(g) + 0.1 BH3(g) → Ir(s) + 0.33 BCl3(g) + 3 CO(g) + 0.5 H2(g)", "route": "One closed route along that cycle's net flows, for one unit of Ir. Others run beside it, so its net reaction needn't be the balance.", "net": {"reaction": "IrCl(CO)3(g) + 1/6 B2H6(g) → Ir(s) + 1/3 BCl3(g) + 3 CO(g) + 1/2 H2(g)", "electronic energy, and free energy at 200, 300 and 400 °C with each gas at 1 bar, in eV": {"rev-vdW-DF2": [1.47, -0.42, -0.76, -1.11], "r²SCAN+rVV10": [1.58, -0.31, -0.65, -1.0], "optB88-vdW": [1.49, -0.4, -0.74, -1.09], "RPBE": [1.65, -0.24, -0.58, -0.93]}, "agreement": "The functionals agree on the sign at 300 °C, where they differ by up to 0.18 eV, or 26% of its mean size.", "by_other_methods": {"about": "Enthalpy at 298 K, partly from measurement. The gases and the solid's free atoms are in each method, in Gaussians, with rev-vdW-DF2's vibrations. The atoms condense by their elements' measured enthalpies of sublimation (CRC Handbook, 2000), and a compound forms from its elements in rev-vdW-DF2. It has no spin–orbit coupling, whose lowering of a heavy atom would put deposition further downhill. No rate or simulation uses it. Against the tabulated enthalpies of 12 reductions of gaseous halides and oxides by H₂, the mean absolute error was 0.46 eV (20% of the mean size) in ωB97M-V, 0.55 (23%) in ωB97M(2) and 0.35 (15%) in CCSD(T). So ωB97M-V missed our pass mark (0.5 eV and 15%). On the 26 reactions by which the slabs' methods were checked, the mean absolute error was 0.72 eV (21% of the mean size) in ωB97M-V, 0.85 (25%) in ωB97M(2) and 0.32 (9.4%) in CCSD(T). On the 3 that burn ligands, the mean absolute error was 1.68 eV (2.7% of the mean size) in ωB97M-V, 1.68 (2.7%) in ωB97M(2) and 0.32 (2.1%) in CCSD(T) (on the 1 that gave a value). No scored case had Rh or Ir.", "enthalpy_at_25_°C_eV": {"CCSD(T)": 0.81, "ωB97M-V": 0.57, "ωB97M(2)": 1.33}}}, "doses": [{"dose": "IrCl(CO)3", "sum": "IrCl(CO)3(g) + 1/3 BCl* → Ir(s) + 1/3 BCl3(g) + 3 CO(g) + 1/3 Cl*", "steps": [{"step": "IrCl(CO)3(g) → IrCl(CO)3*", "rev-vdW-DF2": [-3.33, 0.0, 3.7, 3.6, 3.6], "r²SCAN+rVV10": [-3.95, 0.0, 3.7, 3.6, 3.6], "optB88-vdW": [-3.24, 0.0, 3.7, 3.6, 3.6], "RPBE": [-1.56, 0.0, 3.7, 3.6, 3.6]}, {"step": "IrCl(CO)3* → IrCl(CO)2* + CO*, with no saddle by assumption", "note": "Many starts of IrCl(CO)3* fell apart as they relaxed on the learned potential PET-MAD, so the simulation lets it split and rejoin with no saddle, beside any path that has one. DFT didn't test that.", "reaction_energy_eV": {"rev-vdW-DF2": -0.59, "r²SCAN+rVV10": -0.6, "optB88-vdW": -0.61, "RPBE": -0.77}}, {"step": "IrCl(CO)2* → IrCl(CO)* + CO*", "rev-vdW-DF2": [-0.39, 0.41, 8.8, 9.6, 10.1], "r²SCAN+rVV10": [-0.48, 0.4, 9.0, 9.7, 10.2], "optB88-vdW": [-0.37, 0.41, 8.9, 9.6, 10.2], "RPBE": [-0.35, 0.41, 8.9, 9.6, 10.2], "bonds_at_the_saddle": "Ir–C 3.17 Å", "log10_prefactor": 13.2}, {"step": "IrCl(CO)* → IrCl* + CO*", "rev-vdW-DF2": [-0.28, 0.41, 9.0, 9.8, 10.3], "r²SCAN+rVV10": [-0.27, 0.46, 8.5, 9.4, 10.0], "optB88-vdW": [-0.31, 0.37, 9.4, 10.1, 10.6], "RPBE": [-0.58, 0.18, 11.5, 11.8, 12.0], "bonds_at_the_saddle": "Ir–C 2.63 Å", "log10_prefactor": 13.4}, {"step": "IrCl* → Ir* + Cl*", "rev-vdW-DF2": [0.87, 1.1, 0.7, 2.8, 4.2], "r²SCAN+rVV10": [0.85, 1.14, 0.4, 2.5, 4.0], "optB88-vdW": [0.91, 1.09, 0.9, 2.9, 4.3], "RPBE": [1.25, 1.41, -2.5, 0.1, 2.0], "bonds_at_the_saddle": "Ir–Cl 3.48 Å", "log10_prefactor": 12.5}, {"step": "BCl* + Cl* → BCl2*", "times": "1/3", "rev-vdW-DF2": [0.73, 0.85, 4.1, 5.6, 6.7], "r²SCAN+rVV10": [0.86, 0.97, 2.7, 4.5, 5.8], "optB88-vdW": [0.67, 0.76, 4.9, 6.4, 7.4], "RPBE": [0.69, 0.77, 4.9, 6.3, 7.3], "bonds_at_the_saddle": "B–Cl 2.37 Å", "log10_prefactor": 13.1}, {"step": "BCl2* + Cl* → BCl3*", "times": "1/3", "rev-vdW-DF2": [0.53, 0.63, 5.9, 7.1, 7.9], "r²SCAN+rVV10": [0.63, 0.71, 5.0, 6.3, 7.3], "optB88-vdW": [0.45, 0.54, 6.9, 7.9, 8.6], "RPBE": [0.44, 0.54, 6.9, 7.9, 8.6], "bonds_at_the_saddle": "B–Cl 2.41 Å", "log10_prefactor": 12.6}, {"step": "BCl3* → BCl3(g)", "times": "1/3", "rev-vdW-DF2": [1.26, 1.26, 3.9, 6.1, 7.5], "r²SCAN+rVV10": [1.58, 1.58, 0.4, 3.2, 5.1], "optB88-vdW": [1.23, 1.23, 4.2, 6.3, 7.8], "RPBE": [-0.02, 0.0, 13.0, 13.1, 13.1], "log10_prefactor": 17.1}, {"step": "CO* → CO(g)", "times": "3", "rev-vdW-DF2": [2.18, 2.18, -6.5, -2.7, 0.0], "r²SCAN+rVV10": [2.43, 2.43, -9.2, -4.8, -1.8], "optB88-vdW": [2.13, 2.13, -6.0, -2.3, 0.4], "RPBE": [1.8, 1.8, -2.5, 0.7, 2.9], "log10_prefactor": 16.5}, {"step": "Ir* → Ir(s)", "reaction_energy_eV": {"rev-vdW-DF2": -1.83, "r²SCAN+rVV10": -1.93, "optB88-vdW": -1.73, "RPBE": -1.72}}]}, {"dose": "B2H6", "sum": "1/6 B2H6(g) + 1/3 Cl* → 1/2 H2(g) + 1/3 BCl*", "steps": [{"step": "B2H6(g) → 2 BH3*", "times": "1/6", "rev-vdW-DF2": [-3.53, 0.0, 5.2, 5.1, 5.1], "r²SCAN+rVV10": [-4.27, 0.0, 5.2, 5.1, 5.1], "optB88-vdW": [-3.06, 0.0, 5.2, 5.1, 5.1], "RPBE": [-2.37, 0.0, 5.2, 5.1, 5.1]}, {"step": "BH3* → BH2* + H*", "times": "1/3", "note": "In DFT further bonds parted beyond its top.", "rev-vdW-DF2": [0.0, 0.01, 12.9, 13.0, 13.0], "r²SCAN+rVV10": [-0.03, 0.02, 12.8, 12.9, 12.9], "optB88-vdW": [0.0, 0.0, 13.0, 13.1, 13.1], "RPBE": [0.03, 0.03, 13.0, 13.1, 13.1], "bonds_at_the_saddle": "B–H 1.39 Å", "log10_prefactor": 13.1}, {"step": "BH2* → BH* + H*", "times": "1/3", "rev-vdW-DF2": [-0.43, 0.01, 13.0, 13.0, 13.1], "r²SCAN+rVV10": [-0.36, 0.03, 12.8, 12.9, 12.9], "optB88-vdW": [-0.52, 0.0, 13.0, 13.1, 13.1], "RPBE": [-0.5, 0.0, 13.0, 13.1, 13.1], "bonds_at_the_saddle": "B–H 1.44 Å", "log10_prefactor": 13.2}, {"step": "BH* + Cl* → BHCl*", "times": "1/3", "rev-vdW-DF2": [0.61, 0.7, 5.7, 7.0, 7.9], "r²SCAN+rVV10": [0.75, 0.83, 4.3, 5.9, 7.0], "optB88-vdW": [0.54, 0.62, 6.6, 7.7, 8.5], "RPBE": [0.49, 0.58, 7.0, 8.1, 8.8], "bonds_at_the_saddle": "B–Cl 2.38 Å", "log10_prefactor": 13.2}, {"step": "BHCl* → BCl* + H*", "times": "1/3", "rev-vdW-DF2": [-1.0, 0.13, 11.8, 12.0, 12.2], "r²SCAN+rVV10": [-1.1, 0.11, 12.0, 12.2, 12.3], "optB88-vdW": [-0.96, 0.16, 11.4, 11.7, 11.9], "RPBE": [-1.14, 0.13, 11.8, 12.0, 12.1], "bonds_at_the_saddle": "B–H 1.22 Å", "log10_prefactor": 13.2}, {"step": "2 H* → H2*", "times": "1/2", "rev-vdW-DF2": [0.96, 1.01, 4.0, 6.0, 7.3], "r²SCAN+rVV10": [1.18, 1.19, 2.2, 4.4, 6.0], "optB88-vdW": [0.88, 0.95, 4.7, 6.5, 7.8], "RPBE": [0.77, 0.93, 4.9, 6.7, 7.9], "bonds_at_the_saddle": "H–H 0.76 Å", "log10_prefactor": 14.9}, {"step": "H2* → H2(g)", "times": "1/2", "rev-vdW-DF2": [0.05, 0.05, 11.1, 11.0, 11.0], "r²SCAN+rVV10": [0.06, 0.06, 11.0, 10.9, 10.9], "optB88-vdW": [0.06, 0.06, 11.0, 10.9, 10.9], "RPBE": [-0.02, 0.0, 11.8, 11.6, 11.5], "log10_prefactor": 11.4}]}]}, "competing_reactions": {"fastest_steps_of_each_reactant_and_ligand": {"IrCl(CO)3*": [{"step": "IrCl(CO)3* → IrCl(CO)2* + CO*", "rev-vdW-DF2": [-0.59, 0.02, 12.4, 12.5, 12.5], "r²SCAN+rVV10": [-0.6, 0.02, 12.4, 12.4, 12.5], "optB88-vdW": [-0.61, 0.03, 12.4, 12.4, 12.4], "RPBE": [-0.77, 0.02, 12.4, 12.5, 12.5], "bonds_at_the_saddle": "Ir–C 2.74 Å", "log10_prefactor": 12.7}, {"step": "IrCl(CO)3* → Ir(CO)3* + Cl*", "rev-vdW-DF2": [-0.18, 0.13, 11.3, 11.5, 11.7], "r²SCAN+rVV10": [-0.14, 0.19, 10.6, 11.0, 11.2], "optB88-vdW": [-0.15, 0.15, 11.1, 11.3, 11.5], "RPBE": [-0.35, 0.11, 11.5, 11.7, 11.8], "bonds_at_the_saddle": "Ir–Cl 2.79 Å", "log10_prefactor": 12.7}, {"step": "IrCl(CO)3* + BH2* → Ir(CO)3* + BH2Cl*", "note": "Its top isn't a converged saddle, but is held where a learned potential's was. In DFT further bonds parted beyond its top.", "rev-vdW-DF2": [0.03, 0.49, 7.1, 8.1, 8.7], "r²SCAN+rVV10": [0.24, 0.62, 5.8, 6.9, 7.8], "optB88-vdW": [-0.07, 0.51, 7.0, 7.9, 8.6], "RPBE": [-0.36, 0.51, 7.0, 7.9, 8.6], "log10_prefactor": 12.4}, {"step": "IrCl(CO)3* → IrCl(CO)3(g)", "rev-vdW-DF2": [3.33, 3.33, -16.6, -10.5, -6.3], "r²SCAN+rVV10": [3.95, 3.95, -23.2, -16.0, -11.0], "optB88-vdW": [3.24, 3.24, -15.6, -9.7, -5.6], "RPBE": [1.56, 1.56, 2.3, 5.0, 6.9], "log10_prefactor": 18.7}], "BH3*": [{"step": "BH3* → BH2* + H*", "values": "as above"}, {"step": "BH3* + Cl* → BH2* + HCl*", "note": "Its top isn't a converged saddle, but is held where a learned potential's was.", "rev-vdW-DF2": [1.18, 1.18, 1.9, 4.0, 5.5], "r²SCAN+rVV10": [1.33, 1.33, 0.1, 2.5, 4.2], "optB88-vdW": [1.11, 1.11, 2.8, 4.7, 6.1], "RPBE": [0.98, 0.98, 4.3, 6.0, 7.1], "log10_prefactor": 14.3}, {"step": "BH3* → BH3(g)", "rev-vdW-DF2": [2.78, 2.78, -13.2, -8.0, -4.4], "r²SCAN+rVV10": [3.21, 3.21, -17.8, -11.8, -7.6], "optB88-vdW": [2.49, 2.49, -10.1, -5.4, -2.2], "RPBE": [2.15, 2.15, -6.5, -2.4, 0.4], "log10_prefactor": 16.5}], "CO*": [{"step": "CO* → CO(g)", "values": "as above"}, {"step": "CO* → C* + O*", "rev-vdW-DF2": [1.25, 3.12, -20.5, -14.8, -10.8], "r²SCAN+rVV10": [1.18, 3.24, -21.8, -15.9, -11.8], "optB88-vdW": [1.36, 3.23, -21.7, -15.8, -11.7], "RPBE": [1.66, 3.49, -24.5, -18.1, -13.6], "bonds_at_the_saddle": "C–O 1.82 Å", "log10_prefactor": 12.6}]}, "the_precursor_alone": {"about": "One dose and purge of the precursor on the clean face at 400 °C, in rev-vdW-DF2's simulation.", "gases_given_off_less_taken_up_per_nm2": {"CO(g)": 6700, "IrCl(CO)3(g)": -2200, "Cl2(g)": 1100, "Cl(g)": 0.019}, "left_on_each_nm2": {"Cl*": 7.8}, "doubt": "For its gases to leave at 400 °C, the model's crowding has to weaken their binding: Cl2's by at least 1.3 eV. On a real face they may stay, or react in another way.", "one_of_its_routes": "IrCl(CO)3(g) → Ir(s) + 1/2 Cl2(g) + 3 CO(g)", "steps": [{"step": "IrCl(CO)3(g) → IrCl(CO)3*", "values": "as above"}, {"step": "IrCl(CO)3* → IrCl(CO)2* + CO*, with no saddle by assumption", "values": "as above"}, {"step": "IrCl(CO)2* → IrCl(CO)* + CO*", "values": "as above"}, {"step": "IrCl(CO)* → IrCl* + CO*", "values": "as above"}, {"step": "IrCl* → Ir* + Cl*", "values": "as above"}, {"step": "CO* → CO(g)", "times": "3", "values": "as above"}, {"step": "2 Cl* → Cl2(g)", "times": "1/2", "note": "No minimum was found for Cl2*, whose pieces stand for it.", "rev-vdW-DF2": [3.61, 3.61, -22.0, -15.5, -10.9], "r²SCAN+rVV10": [4.18, 4.18, -28.1, -20.5, -15.2], "optB88-vdW": [3.5, 3.5, -20.9, -14.6, -10.1], "RPBE": [2.54, 2.54, -10.6, -6.1, -2.9], "log10_prefactor": 16.2}, {"step": "Ir* → Ir(s)", "values": "as above"}]}, "by_thermodynamics": {"about": "Each reactant's most favourable overall reaction by itself or with the film, whatever its rate, among the calculated solids and this network's gases, by rev-vdW-DF2's free energy at 300 °C.", "IrCl(CO)3": {"reaction": "IrCl(CO)3(g) → Ir(s) + 3/2 C(s) + 3/2 CO2(g) + 1/2 Cl2(g)", "electronic energy, and free energy at 200, 300 and 400 °C with each gas at 1 bar, in eV": {"rev-vdW-DF2": [-1.01, -1.26, -1.31, -1.36], "r²SCAN+rVV10": [-1.0, -1.25, -1.3, -1.35], "optB88-vdW": [-0.83, -1.08, -1.13, -1.18], "RPBE": [-0.26, -0.51, -0.56, -0.61]}, "agreement": "The functionals agree on the sign at 300 °C, where they differ by up to 0.75 eV, or 70% of its mean size."}, "B2H6": {"reaction": "2 Ir(s) + B2H6(g) → 2 IrB(s) + 3 H2(g)", "electronic energy, and free energy at 200, 300 and 400 °C with each gas at 1 bar, in eV": {"rev-vdW-DF2": [-0.9, -2.27, -2.48, -2.7], "r²SCAN+rVV10": [-0.87, -2.24, -2.45, -2.67], "optB88-vdW": [-0.77, -2.14, -2.35, -2.57], "RPBE": [-0.65, -2.02, -2.23, -2.45]}, "agreement": "The functionals agree on the sign at 300 °C, where they differ by up to 0.25 eV, or 11% of its mean size."}}, "decomposition_in_the_gas": {"method": "Single points in Gaussian bases in our DFT code, on PBE0-D3(BJ) structures, for the single steps that a search with the learned potential OrbMol-v2 found likeliest. Saddles have transition-state theory's rates, and bonds that break without one a ceiling, from rejoining at every collision. The rates are for 10 Pa of the vapour in 100 Pa of N2, and are forward ones alone, so less is lost where the products rejoin. Surfaces, chains and routes of several steps aren't counted, and can be far faster. Against 5 measured rates of silanes' and aluminium alkyls' eliminations at high pressure, the rates were off by a mean factor of 18.1 in ωB97M-V, 19.8 in PBE0-D3(BJ) and 86.0 in r²SCAN-D4. As free-energy barriers, in ωB97M-V, 8 differences between them of over 0.2 eV (0.68 on average) were 29% off, and 100% had the right sign. So ωB97M-V missed our pass mark (tenfold, with differences under 50% off and 85% right in sign). No transition metal's rate was checked, nor the slowing at low pressure. These rates aren't in the simulation.", "IrCl(CO)3": {"fastest_at_400_°C": "IrCl(CO)3 → IrCl(CO)2 + CO", "log10 of a ceiling on the calculated channels' forward rate per second at 200, 300 and 400 °C": {"ωB97M-V": [0.7, 2.7, 3.9], "PBE0-D3(BJ)": [-0.1, 2.1, 3.5], "r²SCAN-D4": [0.0, 2.2, 3.6], "ωB97M(2)": [0.2, 2.4, 3.7], "CCSD(T)": [1.0, 2.9, 4.1]}}, "B2H6": {"fastest_at_400_°C": "BH3 → BH + H2", "doubts": ["These are the rates of the route through single BH3 alone, and neither the vapour's rate nor a ceiling on it: at 300 °C it's mostly oligomers, which may decompose far faster by themselves.", "The splitting of B2H6 isn't counted as decomposition. In ωB97M-V, under 0.1% of the formula units in 10 Pa are single BH3 at 100 °C, and 12.3% at 400 °C. The total lacks their reactions with each other, and the oligomers' own channels."], "log10 of the calculated channels' forward rate per second at 200, 300 and 400 °C": {"ωB97M-V": [-31.9, -23.5, -17.6], "PBE0-D3(BJ)": [-34.6, -25.7, -19.4], "r²SCAN-D4": [-33.9, -25.1, -19.0], "ωB97M(2)": [-32.9, -24.3, -18.2], "CCSD(T)": [-30.6, -22.4, -16.6]}}}}, "simulated_growth": {"about": "Simulated every 25 °C. Growth is the metal's atoms a nm² in the last cycle, and counts from 0.15. It's unlimited, as in chemical vapour deposition, if it's over 30 or if a dose of the precursor by itself still deposits over a quarter as much after 200 to 1,900 s of it, on the shared steps, which lack any traps or routes that this cycle's add. That deposit may then still be changing, by tenfold or more. What one reactant deposits otherwise is named at about that share, and etching is a net loss of the metal. Such rates assume an endless supply of gas. Self-limited growth needn't be saturated, since the cycle may clear the residues that stop a reactant by itself. A window is where growth is self-limited, the metal's share of the deposit is within 9 at.% of the film's, the precursor doesn't go on depositing with its residues, and no foreign solid is named. One is named only if it's favoured at the end of every dose (in unlimited growth, of the precursor's), among the elements and the incomplete set of compounds, nearly all binary, that were calculated. The face also has to hold over one atom a nm² of each of its foreign elements, even if only in whole ligands, so a solid may be favoured within a window too. Of several, the one that gains most for each of its atoms is named, though another may be more stable. Where the cycles swing, and no solid passes that test in all of them, one that passes it in over half of them is named. Wherever growth passed those tests as self-limited, up to five cycles were also run with the precursor's dose 100 times as long, and likewise with that of any co-reactant with Al or Zn. The precursor's part of a deposit is its metal, and that co-reactant's is all the rest. Unless that part was then under 4.5 atoms a nm², or under 7.5 times the usual growth, whole runs followed with the dose 10 and 100 times as long, and one that swings gives its mean. A rise from one length to the next is steep if each usual dose's length adds over 0.15 atoms a nm², and over a quarter of the usual growth. Growth doesn't count as self-limited where that part passes 45 atoms a nm² (80 for the precursor on a metal, with a co-reactant of Si or B, or with one of Al or Zn where the precursor alone deposits under 0.15) with or after a steep rise, even if it then levels off. Where the hundredfold dose gave under 45, but over 13.5 and over 22.5 times the usual growth, a dose 1,000 times as long was run too, which counts only if its own rise is steep. All those runs start from the clean face, which a longer dose can poison sooner, so a rise can be missed. The amounts are given up to 400 °C, and not for the further runs. All four functionals put every checked deposition from a halide, a carbonyl or RuO4 too far uphill, by about half of its enthalpy's mean size, so a lack of growth, or etching, may be false even where they agree.", "doubt": "The precursor's carbon has no sink in the model's main runs, so any that stays shuts the face, and limits the growth by assumption. A lack of deposition by the precursor alone, or a window's upper end, is therefore no sign that it's stable. In the other limit, if its carbon can also become graphite with no barrier, which may be too easy, the precursor alone first goes on depositing at 200 °C in rev-vdW-DF2. Only bare C atoms and chains become graphite, so any other fragments can jam the face, and delay that by over 100 K. IrCl3 (which is assumed to be as volatile as IrI3) leaves as fast as its vapour pressure in the model allows at 525 to 600 °C in rev-vdW-DF2; 575 to 650 °C in r²SCAN+rVV10; 550 to 650 °C in optB88-vdW. That rate is an upper bound, and the pressure can be several powers of ten off, so any etching, onset or end of growth there is unsure. At 200 to 225 °C in rev-vdW-DF2; 200 to 275 °C in r²SCAN+rVV10; 200 to 225 °C in optB88-vdW growth counts as unlimited only because it's over 30 atoms a nm². It may be saturated, since one layer of Si or B can reduce about 70. Near or below the simulated amounts of B*, DFT's layers rebuild the face or react, so their saturation is unsure, and a real face may go on reacting. Whether rev-vdW-DF2 has a window rests on which adsorbates are assumed to crowd each other.", "rev-vdW-DF2": {"outcomes": {"50 °C": "no growth of Ir, with solid B favoured", "75 °C": "self-limited growth, with solid IrB favoured", "100 to 175 °C": "self-limited growth", "200 to 650 °C": "unlimited growth"}, "°C": [100, 150, 200, 250, 300, 350, 400], "Ir in a cycle": [1.2, 8.5, 72, 75, 110, 410, 2300], "Ir from the precursor alone, with no sink for its carbon": [0.019, 0, 0.16, 3.2, 39, 340, 2200], "Ir from the precursor alone, if its residues can form solids, and its carbon graphite, with no barrier": [0.019, 0, 0.16, 3.2, 39, 340, 2200], "atoms a nm² in a cycle with longer doses of IrCl(CO)3": {"125 °C": {"times as long": [1, 10, 100], "Ir": [3.3, 7.0, 71]}, "150 °C": {"times as long": [1, 10, 100], "Ir": [8.5, 62, 71]}}, "C left in broken ligands by its first dose": [0, 0, 0, 0, 0, 0, 0], "at_50_°C_where_the_cycles_give_no_growth": {"left_on_each_nm2": {"B*": 12, "BCl*": 8.4, "Ir(CO)3*": 3.0, "BH*": 2.0}, "most_limiting_step": "The face is still slowly filling with Cl, of which the doses remove less than they bring."}}, "r²SCAN+rVV10": {"outcomes": {"50 to 75 °C": "no growth of Ir, with solid B favoured", "100 °C": "self-limited growth, with solid IrB favoured", "125 to 175 °C": "self-limited growth", "200 to 650 °C": "unlimited growth"}, "°C": [100, 150, 200, 250, 300, 350, 400], "Ir in a cycle": [0.17, 2.2, 46, 72, 75, 98, 270], "Ir from the precursor alone, with no sink for its carbon": [0.021, 0, 0.0072, 0.16, 2.5, 26, 190], "Ir from the precursor alone, if its residues can form solids, and its carbon graphite, with no barrier": [0.021, 0, 0.0072, 0.16, 2.5, 26, 190], "atoms a nm² in a cycle with longer doses of IrCl(CO)3": {"125 °C": {"times as long": [1, 10, 100], "Ir": [0.81, 2.5, 16]}, "150 °C": {"times as long": [1, 10, 100], "Ir": [2.2, 12, 71]}, "175 °C": {"times as long": [1, 10, 100], "Ir": [7.9, 70, 71]}}, "C left in broken ligands by its first dose": [0, 0, 0, 0, 0, 0, 0], "at_75_°C_where_the_cycles_give_no_growth": {"left_on_each_nm2": {"B*": 12, "BCl*": 11, "Ir(CO)3*": 2.8, "CO*": 1.2}, "most_limiting_step": "The face is still slowly filling with Cl, of which the doses remove less than they bring."}}, "optB88-vdW": {"outcomes": {"50 °C": "no growth of Ir, with solid B favoured", "75 °C": "self-limited growth, with solid IrB favoured", "100 to 175 °C": "self-limited growth", "200 to 650 °C": "unlimited growth"}, "°C": [100, 150, 200, 250, 300, 350, 400], "Ir in a cycle": [2.2, 10, 72, 74, 100, 370, 2100], "Ir from the precursor alone, with no sink for its carbon": [0.029, 0, 0.14, 2.8, 34, 300, 2000], "Ir from the precursor alone, if its residues can form solids, and its carbon graphite, with no barrier": [0.029, 0, 0.14, 2.8, 34, 300, 2000], "atoms a nm² in a cycle with longer doses of IrCl(CO)3": {"125 °C": {"times as long": [1, 10, 100], "Ir": [4.5, 9.4, 71]}}, "C left in broken ligands by its first dose": [0, 0, 0, 0, 0, 0, 0], "at_50_°C_where_the_cycles_give_no_growth": {"left_on_each_nm2": {"B*": 14, "BCl*": 9.2, "Ir(CO)3*": 3.0, "CO*": 0.24}, "most_limiting_step": "The face is still slowly filling with Cl, of which the doses remove less than they bring."}}, "RPBE": {"outcomes": {"50 to 175 °C": "no growth of Ir, with solid B favoured", "200 °C": "unlimited growth, with solid B favoured", "225 °C": "unlimited growth, with solid IrB favoured", "250 to 650 °C": "unlimited growth"}, "°C": [100, 150, 200, 250, 300, 350, 400], "Ir in a cycle": [0, 0.033, 0.42, 6.0, 33, 150, 730], "Ir from the precursor alone, with no sink for its carbon": [0, 0, 0.13, 2.8, 19, 120, 700], "Ir from the precursor alone, if its residues can form solids, and its carbon graphite, with no barrier": [0, 0, 0.13, 2.8, 19, 120, 700], "still_changing_in_the_last_cycle": "75 °C", "earlier_cycles_that_did_grow_where_the_last_doesn't,_if_ten_or_more": {"75 °C": 66, "175 °C": 65}, "C left in broken ligands by its first dose": [0, 0, 0, 0, 0, 0, 0], "at_175_°C_where_the_cycles_give_no_growth": {"left_on_each_nm2": {"BCl*": 24, "IrCl*": 5.5}, "most_limiting_step": "IrCl* → Ir* + Cl*, in the dose and purge of B2H6. Its barrier on the bare face is 1.41 eV. Made ten times faster both ways, it raises the growth a few cycles later from 0.064 to 0.58, the most of 17 tried that pile up no residue. Over the last 20 of 200 more cycles the mean growth is 0.58 with that haste, and 0.064 without. It makes a bare adatom, which real growth may not need."}}, "rev-vdW-DF2, if every adsorbate crowds every other": {"50 to 100 °C": "no growth of Ir, with solid IrB favoured", "125 to 275 °C": "no growth of Ir, with solid B favoured", "300 to 500 °C": "unlimited growth", "525 to 650 °C": "no growth of Ir, with solid B favoured"}, "rev-vdW-DF2, if a metal atom can join or leave the film with one halogen, as at a kink": {"50 °C": "no growth of Ir, with solid B favoured", "75 °C": "self-limited growth", "100 °C": "growth; the deposit rises steeply with a longer dose of IrCl(CO)3, to several layers", "125 to 650 °C": "unlimited growth"}}, "one_simulated_cycle": {"about": "Cycle 6 of rev-vdW-DF2's simulation at 150 °C, on each nm². Only the largest amounts are given.", "doses": [{"dose": "IrCl(CO)3", "gases_given_off_less_taken_up": {"CO(g)": 26, "IrCl(CO)3(g)": -8.5, "BCl3(g)": 2.2}, "left_after_its_purge": {"BCl*": 21, "Cl*": 3.5, "IrCl*": 1.9, "IrCl2*": 0.095}}, {"dose": "B2H6", "gases_given_off_less_taken_up": {"H2(g)": 4.2, "B2H6(g)": -0.99, "BH3(g)": -0.85, "BCl3(g)": 0.66, "HCl(g)": 0.022}, "left_after_its_purge": {"BCl*": 24, "Cl*": 1.3, "IrCl*": 0.081}}]}, "simulated_window_up_to_400_°C": {"rev-vdW-DF2": "100 to 175 °C", "r²SCAN+rVV10": "125 to 175 °C", "optB88-vdW": "100 to 175 °C", "RPBE": "none", "agreement": "The functionals disagree on whether there is one.", "rev-vdW-DF2, if every adsorbate crowds every other": "none", "rev-vdW-DF2, if a metal atom can join or leave the film with one halogen, as at a kink": "75 °C", "what the precursor's own deposition leaves of each window if its carbon can also become graphite with no barrier": {"rev-vdW-DF2": "100 to 175 °C", "r²SCAN+rVV10": "125 to 175 °C", "optB88-vdW": "100 to 175 °C"}, "solids_within_a_cycle": "At 150 °C rev-vdW-DF2 favours solid B after B2H6, by 0.57 eV an atom. The model keeps such atoms on top, for another dose to remove, so a real film may be less pure, or that solid.", "self-limited growth, without the window's other conditions": {"rev-vdW-DF2": "75 to 175 °C", "r²SCAN+rVV10": "100 to 175 °C", "optB88-vdW": "75 to 175 °C", "RPBE": "none"}}}